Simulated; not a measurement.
{"formula": "NiPt", "space_group": "P4/mmm", "property": "dilute substitutional solute", "of": {"solute": "As"}, "method": {"name": "r²SCAN supercell, relaxed in a fixed cell and corrected for its strain", "program": "dft", "known_error": "In pure non-magnetic metals, plain r²SCAN missed 22 measured heats of solution by 0.13 eV on average and up to 0.5, 32 changes of volume by 0.6 Å³ and up to 3.8, with transition metals' the worst, and 18 bindings with a vacancy by 0.07 eV and up to 0.2, and all three heats at saturation were 0.3 to 0.7 eV too high; no compound was checked; no magnet was checked in this functional."}, "notes": ["One atom of As took the place of one of Ni or Pt in a ferromagnetic supercell of 64 atoms that repeats every 10.5 Å, and the atoms were relaxed in the fixed cell. Each of two unlike sites was calculated.", "No site between the atoms was calculated. Each relaxation kept its starting symmetry, so a lower form with less would have been missed. Zero-point motion and the entropy of vibrations are left out.", "The values leave out spin–orbit coupling.", "The remaining notes are on the crystal's structure and ground state.", "r²SCAN can give a metal moments that are too large, or that the real one lacks, and can choose the wrong order."], "caution": "The crystal's structure or ground state is in some doubt; see the notes after the results.", "values": {"replaces": "Ni", "heat_of_solution_from_its_element_eV": 0.02, "chemical_potential_of_the_replaced_atom_for_that_heat_from_its_element_eV": -0.16, "replaces_at_saturation": "Pt", "heat_of_solution_at_saturation_eV": 0.81, "change_of_volume_Å3_per_solute_atom": 5.3}, "structure": {"cell": {"a": 2.71, "c": 3.572}, "sites": [["Ni", "1a", 0, 0, 0], ["Pt", "1d", 0.5, 0.5, 0.5]], "relaxed_in": "r²SCAN", "starting_structure": "a calculated one from the Materials Project"}, "ground_state": {"method": "r²SCAN", "program": "dft", "energy_above_hull_meV_per_atom": 0, "magnetic_order": "ferromagnetic"}, "notes_on_the_results": {"notes": ["Its heat of solution on Ni is 0.02 eV, counted from black As (space group Cmce, not its usual form). That is for the growth of the host that favours the solute most, with a chemical potential, counted from the element at 0 K, of −0.16 eV for Ni, in equilibrium with solid Ni₃Pt₅ from Alexandria. It would be 0.03 eV on Pt, in the growth that favours each. So those differences aren't site preferences. In a growth in which the host is poorest in Ni, the As prefers the site of Ni to that of Pt by 0.12 eV. In a growth in which the host is poorest in Pt, the As prefers the site of Pt to that of Ni by 0.10 eV. At saturation the heat on Pt is 0.81 eV, with chemical potentials, counted from the elements at 0 K, of −0.78 eV for As and −0.22 eV for Pt, in equilibrium with solid PtAs₂ from the Materials Project and solid Ni₃Pt from the Materials Project. The higher that is, the less dissolves.", "Relaxing moves the nearest atoms: 8 Pt by 0.03 Å outwards on average; 4 Ni by 0.07 Å outwards on average. By the cell's stress and the host's bulk modulus, each atom of As would swell the crystal by 5.3 Å³, or 40% of a mean atom's volume. For the fixed cell's strain, 0.02 eV has been taken off its energy there. The As has next to no moment. It changes the crystal's net moment by −1.64 μB.", "The remaining notes are on the crystal's structure and ground state.", "Learned potentials relaxed some other structures of this formula and put them higher, and DFT didn't calculate them, so one may still be lower."]}, "run_times": {"this_property": ["Choice of a supercell: 3 s on 16 vCPUs (Intel Xeon).", "r²SCAN single point, 3 runs (2 atoms, 6,144 k-points, spin-polarised): 10 to 19 s each on 4 vCPUs (AMD EPYC), summing to 46 s.", "r²SCAN single point, 3 runs (64 atoms, 192 k-points, spin-polarised): 5.4 to 7.1 min each on 16 vCPUs (AMD EPYC), summing to 19 min.", "r²SCAN relaxation in a fixed cell, 4 runs (64 atoms, 3×3×3 k-mesh, spin-polarised): from 1.8 min (4 steps) to 4.0 min (7 steps) on 16 vCPUs (AMD EPYC), summing to 10 min.", "Together these used 7.8 vCPU-hours.", "Its runs, timed or not, include those on the perfect crystal, but not any shared ones behind its elements' energies and its competing phases."]}}